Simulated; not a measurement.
{"formula": "Hf2IrN2", "space_group": "I4/mmm", "property": "Mössbauer parameters", "of": {"nucleus": "193Ir"}, "method": {"name": "r²SCAN", "program": "our DFT code", "known_error": "In our tests its isomer shifts missed 7 measured ones by 0.12 mm/s on average, of a range of 2.5, but none was in an alloy."}, "notes": ["The parameters are for atoms at rest. They are calculated with harder PAW data than usual. Velocities are for the γ ray of 73 keV. The splitting has the sign of eQVzz, for the ground level's tabulated quadrupole moment Q of +751 mb (Stone, IAEA, INDC(NDS)-0833, 2021).", "The hyperfine field rests on the calculated magnetic order, leaves out its orbital and dipolar parts, which can be as large, and isn't given as a value. It has hardly been tested at this nucleus, and may be several times off.", "The isomer shift is against Ir metal, from the density at the nucleus by a straight line that is fitted to the measured shifts of 7 sites. So few sites make the known error itself unsure, and five of them are complex ions, which we calculated in salts of our own choice. We have compared this nucleus's splitting with measurement in only one oxide, where they agreed.", "Spin–orbit coupling is left out, which can move the gradients at and beside Hf and Ir. In our tests it moved some heavy elements' by next to nothing, and Bi's in Bi₂Se₃ by over half.", "In our repeats, our DFT code's and VASP's largest splittings of this nucleus differed by over a quarter in 8 of 34 crystals."], "caution": "Some of these results are doubtful; see the notes after them.", "structure": {"cell": {"a": 3.164, "c": 12.321}, "sites": [["Hf", "4e", 0, 0, 0.3515], ["Ir", "2a", 0, 0, 0], ["N", "4e", 0, 0, 0.1712]], "relaxed_in": "r²SCAN", "starting_structure": "a calculated one, made by putting other elements into a structure from the Materials Project or the Crystallography Open Database and relaxing it with the learned potential PET-OMat"}, "values": {"sites": {"Ir": {"isomer_shift_mm_per_s": -0.32, "contact_hyperfine_field_T": null}}}, "ground_state": {"method": "r²SCAN", "program": "our DFT code", "energy_above_hull_meV_per_atom": 47, "magnetic_order": "ferromagnetic", "kind_of_order_is_decided_in_this_method": false}, "notes_on_the_results": {"notes": ["The run for the nuclei lost most of the crystal's weak moments, so its values aren't those of the magnetic state.", "At Ir, a coarser mesh of k-points changes the quadrupole splitting by 0.07 mm/s.", "At Ir the calculation gives a contact hyperfine field of zero.", "By Löwdin's projections, Ir's d orbitals hold 7.90 electrons, and dxy + dx²−y² − (dxz + dyz)/2 − dz² is +0.47, with z along the axis of Vzz. These counts move charge from anions to cations, so they compare only between sites with like neighbours, and to about 0.03 electron. A positive imbalance makes Vzz more positive, but uneven p orbitals, which aren't counted, often outweigh it.", "The remaining notes are on the crystal's structure and ground state.", "The magnetic order is undecided, since the lowest states are too close to rank with confidence. DFT often gives a metal weak moments that the real one lacks, so this one's may not be real."]}, "run_times": {"this_property": ["Our DFT code, r²SCAN single point with electric field gradients (5 atoms, 6,561 k-points, spin-polarised, 800 eV cutoff): 85 s on 16 vCPUs (AMD EPYC).", "Our DFT code, r²SCAN single point with electric field gradients (5 atoms, 3,087 k-points, spin-polarised, 800 eV cutoff): 3.4 min on 4 vCPUs (AMD EPYC).", "Our DFT code, r²SCAN single point (5 atoms, 1,600 k-points, spin-polarised): 46 s on 4 vCPUs (AMD EPYC).", "Together these used 39 vCPU-minutes."]}}